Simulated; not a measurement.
{"formula": "SiC", "crystal": "4H-SiC", "space_group": "P6_3mc", "property": "how much a point defect lowers the lattice thermal conductivity", "of": {"defect": "H between the atoms", "charge": -1, "unpaired_electrons": 0, "masses_amu": {"H": 1.0}, "1e20_per_cm3_as_percent_of_the_atoms": 0.1}, "series": ["Defects between the atoms in 4H-SiC, at a charge of −1, as scatterers of heat", "H between the atoms in 4H-SiC, at each charge, as a scatterer of heat", "H between the atoms in different crystals, at a charge of −1, as a scatterer of heat"], "method": {"programs": "VASP 6.6.1 for the forces, phono3py 4.13 for three-phonon scattering and the Boltzmann equation, FourPhonon 1.3 for four-phonon scattering, and our own scripts for the sum over the three lowest branches, isotope scattering (by Tamura's formula), relaxations, force constants and T-matrix", "steps": ["The defect's spin and starting structure were taken from a separate search of ours in VASP, among several structures. By that search's energies in r²SCAN, set against HSE06's band edges, this is its stable charge for Fermi levels from 1.82 to 3.14 eV above the valence-band top, in a gap of 3.14 eV.", "It was relaxed in r²SCAN in supercells of 72 and 256 sites, and from r²SCAN's structure in HSE06 and in PBEsol in 72, each at that method's own lattice constants, in a uniform background charge. Since one k-point can distort a defect in the small supercell, r²SCAN relaxed it there with 3 symmetric ones, and the force that one alone then leaves was taken out of the other two methods' relaxations. Its distances and stretching constants are given for the large supercell in r²SCAN, and for the small one in the other two.", "In each of those, force constants were calculated for the guest and its first neighbours, and for any far-moved or spin-bearing atoms and their neighbours, by moves of ±0.02 Å, with symmetry used for equivalent atoms. HSE06 and PBEsol take the change from the small supercell to the large one from r²SCAN. Further out, to about 8 Å, the change in the force constants comes from the defect's strain and the pure crystal's third-order constants.", "Each phonon's rate of scattering is the T-matrix's, which holds to all orders for one defect in an endless crystal (after Mingo and others, 2010). It's averaged over the defect's orientations, multiplied by the concentration, and added to the phonon's other rates. A rate that is given for a frequency is a weighted mean over the phonons within about 12% of it, each scaled to it as the fourth power (or within about 20% and as the square, for the pure crystal's). So near a sharp resonance it can be far from the rate at that very frequency. Mass and bonds interfere, so their separate parts don't add up to the whole. A resonance here is a frequency at which one scattering channel's phase shift rises through an odd multiple of π/2, where that channel scatters as strongly as it can. It may be sharp or very broad, and is counted only if the shift goes on by at least 0.1π before it falls back. The shifts are found with the crystal's spectrum smoothed over about 0.2% of its highest frequency, so a resonance that needs a sharper feature of that spectrum, such as a flat band's edge, isn't counted. In 200 tests on coarser grids of frequencies and wavevectors, 96% gave the same result within 3%. In the others the lowest resonance moved by up to 60%, or was found on only one grid.", "The pure crystal was relaxed in each method, at 0 K and with no thermal expansion. HSE06's was relaxed in r²SCAN with the hybrid's change in the forces and stress added, as found in a supercell of 72 atoms.", "Its harmonic force constants come from moving each atom by ±0.02 Å, in r²SCAN in a supercell of 256 atoms. HSE06's and PBEsol's are those, plus the method's own difference from r²SCAN in 72 atoms. Each supercell has one k-point, away from Γ, and a cutoff of 420 eV. The dipoles' long-range part has VASP's Born charges in PBEsol, and the electronic permittivity in r²SCAN from our DFT code. It's multiplied by 1.02 in HSE06 and 0.92 in PBEsol, as fitted to their distant force constants.", "Its third- and fourth-order constants were fitted to the forces in small, randomly shaken supercells, in r²SCAN and in PBEsol. HSE06 has no fit of its own. It takes r²SCAN's, with the third order multiplied by 1.03, the ratio of the two methods' cubic forces in one shaken supercell.", "The conductivity is the lattice's alone, with three-phonon, four-phonon and natural isotope scattering, and is a mean over directions unless one is named. Relaxation times were summed over a mesh of 3,703 wavevectors, except in the three lowest branches, which our own script summed over 6,000 distinct ones that crowd towards Γ. There the three- and four-phonon rates are interpolated, with the three-phonon ones near Γ calculated on meshes two and four times as fine. For longer waves than were calculated, both are taken to fall as the square of the frequency. What the full solution of the Boltzmann equation adds to the relaxation times' result was taken from a mesh of 1,125 wavevectors, and the tunnelling between branches was added."], "known_error": "This method missed our pass mark against measurements at 300 K. For 11 impurities that give few free carriers, r²SCAN's added thermal resistivity is typically off by a factor of 1.6, either way, where the mark was 1.5. The worst three are off by 2.5 to 3, and the conductivity itself typically by 22%. Of 21 pairs of their samples that differ clearly, 15 are in the right order. A twelfth impurity gave no result. No interstitial is in that check. It's much worse for dopants that give free carriers. For five in Si, 3C-SiC and GaN, the measured added resistivity is typically four times r²SCAN's, and can be far more, probably because the carriers' own scattering is left out. So these values aren't those of a crystal with that many free carriers. The change in the force constants is cut off beyond the nearest atoms, in every method alike. Against r²SCAN's own forces for a frozen sound wave, on ten dopants, that put the bonds' part of the scattering off by about 10% in the middle of the acoustic band, and by a typical factor of 1.5 (2.7 at worst) at the lowest frequencies tested, either way. Against published calculations of 12 defects, r²SCAN's added resistivity is within 40% for nine. For three shallow dopants it's about two to four times smaller than theirs, which we haven't explained."}, "results": {"r²SCAN": {"mean_conductivity_at_300_K_without_free_carriers_W_per_m_K": {"pure": 412, "1e17 per cm³": 412, "1e18 per cm³": 407, "1e19 per cm³": 372, "1e20 per cm³": 257, "1e21 per cm³": 122}, "defects_per_cm3_that_lower_it_by": {"a tenth": 1e+19, "half": 2.2e+20}, "with_1e20_defects_per_cm3": {"fall_at_300_K_percent": 38, "added_thermal_resistivity_at_300_K_m_K_per_kW": 1.5, "conductivity_at_300_K_with_part_of_the_scattering_W_per_m_K": {"the change of the bonds alone, as if the guest had no mass": 257}, "other_conductivities_W_per_m_K": {"across c, at 300 K": {"pure": 438, "with_defects": 265}, "along c, at 300 K": {"pure": 360, "with_defects": 241}, "at 200 K": {"pure": 898, "with_defects": 475}, "at 400 K": {"pure": 260, "with_defects": 178}, "at 600 K": {"pure": 150, "with_defects": 114}, "with boundaries that limit free paths to 20 nm, at 300 K": {"pure": 32.1, "with_defects": 26.8}, "with boundaries that limit free paths to 100 nm, at 300 K": {"pure": 93.8, "with_defects": 62.1}, "with boundaries that limit free paths to 1000 nm, at 300 K": {"pure": 233, "with_defects": 130}}, "below_which_half_of_the_heat_is_carried_by_relaxation_times_at_300_K": {"frequency_THz": {"pure": 5.1}, "free_path_nm": {"pure": 700}}, "mean_scattering_rates_of_phonons_at_300_K_per_ns": {"2 THz": {"by_the_defects": 0.11, "by_their_bonds_alone": 0.11, "in_the_pure_crystal": 1.9}, "3 THz": {"by_the_defects": 0.65, "by_their_bonds_alone": 0.64, "in_the_pure_crystal": 6.6}, "4 THz": {"by_the_defects": 2.5, "by_their_bonds_alone": 2.5, "in_the_pure_crystal": 6.6}, "6 THz": {"by_the_defects": 44, "by_their_bonds_alone": 44, "in_the_pure_crystal": 22}, "8 THz": {"in_the_pure_crystal": 30}, "12 THz": {"by_the_defects": 48, "by_their_bonds_alone": 48, "in_the_pure_crystal": 100}}}, "lowest_resonance": {"frequency_THz": 7.3}, "the_guest's_neighbours": [{"to": "1 Si", "distance_Å": 1.78, "stretching_constant_eV_per_Å2": 0.3}, {"to": "3 Si", "distance_Å": 1.81, "stretching_constant_eV_per_Å2": -0.2}, {"to": "6 C", "distance_Å": 2.23, "stretching_constant_eV_per_Å2": 3.3}], "principal_stiffnesses_against_moving_that_atom_alone_eV_per_Å2": {"H": [7.5, 7.5, 8.0]}}, "HSE06": {"mean_conductivity_at_300_K_without_free_carriers_W_per_m_K": {"pure": 454, "1e17 per cm³": 453, "1e18 per cm³": 448, "1e19 per cm³": 407, "1e20 per cm³": 274, "1e21 per cm³": 127}, "defects_per_cm3_that_lower_it_by": {"a tenth": 9.7e+18, "half": 2e+20}, "with_1e20_defects_per_cm3": {"fall_at_300_K_percent": 40, "added_thermal_resistivity_at_300_K_m_K_per_kW": 1.4, "conductivity_at_300_K_with_part_of_the_scattering_W_per_m_K": {"the change of the bonds alone, as if the guest had no mass": 275}, "other_conductivities_W_per_m_K": {"across c, at 300 K": {"pure": 482, "with_defects": 283}, "along c, at 300 K": {"pure": 396, "with_defects": 257}, "at 200 K": {"pure": 973, "with_defects": 496}, "at 400 K": {"pure": 287, "with_defects": 192}, "at 600 K": {"pure": 165, "with_defects": 124}, "with boundaries that limit free paths to 20 nm, at 300 K": {"pure": 33.0, "with_defects": 27.5}, "with boundaries that limit free paths to 100 nm, at 300 K": {"pure": 98.2, "with_defects": 64.7}, "with boundaries that limit free paths to 1000 nm, at 300 K": {"pure": 251, "with_defects": 136}}, "below_which_half_of_the_heat_is_carried_by_relaxation_times_at_300_K": {"frequency_THz": {"pure": 5.1}, "free_path_nm": {"pure": 820}}, "mean_scattering_rates_of_phonons_at_300_K_per_ns": {"2 THz": {"in_the_pure_crystal": 1.8}, "3 THz": {"in_the_pure_crystal": 6.0}, "4 THz": {"in_the_pure_crystal": 5.9}, "6 THz": {"in_the_pure_crystal": 20}, "8 THz": {"in_the_pure_crystal": 30}, "12 THz": {"in_the_pure_crystal": 91}}}, "lowest_resonance": {"frequency_THz": 7.3}, "the_guest's_neighbours": [{"to": "1 Si", "distance_Å": 1.79, "stretching_constant_eV_per_Å2": 0.2}, {"to": "3 Si", "distance_Å": 1.81, "stretching_constant_eV_per_Å2": -0.2}, {"to": "6 C", "distance_Å": 2.22, "stretching_constant_eV_per_Å2": 3.4}], "principal_stiffnesses_against_moving_that_atom_alone_eV_per_Å2": {"H": [7.7, 7.7, 8.1]}}, "PBEsol": {"mean_conductivity_at_300_K_without_free_carriers_W_per_m_K": {"pure": 415, "1e17 per cm³": 414, "1e18 per cm³": 410, "1e19 per cm³": 380, "1e20 per cm³": 264, "1e21 per cm³": 123}, "defects_per_cm3_that_lower_it_by": {"a tenth": 1.2e+19, "half": 2.3e+20}, "with_1e20_defects_per_cm3": {"fall_at_300_K_percent": 36, "added_thermal_resistivity_at_300_K_m_K_per_kW": 1.4, "conductivity_at_300_K_with_part_of_the_scattering_W_per_m_K": {"the change of the bonds alone, as if the guest had no mass": 264}, "other_conductivities_W_per_m_K": {"across c, at 300 K": {"pure": 440, "with_defects": 272}, "along c, at 300 K": {"pure": 363, "with_defects": 247}, "at 200 K": {"pure": 888, "with_defects": 475}, "at 400 K": {"pure": 262, "with_defects": 184}, "at 600 K": {"pure": 151, "with_defects": 118}, "with boundaries that limit free paths to 20 nm, at 300 K": {"pure": 31.6, "with_defects": 26.7}, "with boundaries that limit free paths to 100 nm, at 300 K": {"pure": 92.0, "with_defects": 62.7}, "with boundaries that limit free paths to 1000 nm, at 300 K": {"pure": 230, "with_defects": 135}}, "below_which_half_of_the_heat_is_carried_by_relaxation_times_at_300_K": {"frequency_THz": {"pure": 4.9}, "free_path_nm": {"pure": 850}}, "mean_scattering_rates_of_phonons_at_300_K_per_ns": {"2 THz": {"in_the_pure_crystal": 2.2}, "3 THz": {"in_the_pure_crystal": 6.0}, "4 THz": {"in_the_pure_crystal": 5.8}, "6 THz": {"in_the_pure_crystal": 23}, "8 THz": {"in_the_pure_crystal": 35}, "12 THz": {"in_the_pure_crystal": 100}}}, "lowest_resonance": "none up to 12 THz, below which over 90% of the pure crystal's heat is carried", "the_guest's_neighbours": [{"to": "1 Si", "distance_Å": 1.79, "stretching_constant_eV_per_Å2": 0.6}, {"to": "3 Si", "distance_Å": 1.82, "stretching_constant_eV_per_Å2": 0.2}, {"to": "6 C", "distance_Å": 2.23, "stretching_constant_eV_per_Å2": 3.0}], "principal_stiffnesses_against_moving_that_atom_alone_eV_per_Å2": {"H": [7.1, 7.1, 7.5]}}}, "structure": {"host": {"cell_in_Å": {"r²SCAN": {"a": 3.076, "c": 10.071}, "HSE06": {"a": 3.069, "c": 10.048}, "PBEsol": {"a": 3.079, "c": 10.08}}, "sites_in_r²SCAN": [["Si", "2a", 0.0, 0.0, 0.0], ["Si", "2b", 0.3333, 0.6667, 0.25], ["C", "2a", 0.0, 0.0, 0.1874], ["C", "2b", 0.3333, 0.6667, 0.4381]], "starting_structure": "a calculated one from the Alexandria database"}, "the_guest's_place_in_r²SCAN_as_fractions_of_the_cell": [0.667, 0.334, 0.564], "nearby_atoms_in_r²SCAN_in_Å_from_the_guest_with_x_along_a_and_y_in_the_plane_of_a_and_b": [["H", 0.0, 0.0, 0.0], ["Si", 0.0, 0.0, 1.78], ["Si", -1.48, -0.85, -0.62], ["Si", 1.48, -0.85, -0.62], ["Si", 0.0, 1.7, -0.62], ["C", -1.58, -0.91, 1.27], ["C", 1.58, -0.91, 1.27], ["C", 0.0, 1.82, 1.27], ["C", -1.57, 0.91, -1.3], ["C", 0.0, -1.82, -1.31], ["C", 1.58, 0.91, -1.3]]}, "notes": {"on all the methods": ["These values are for this defect alone, spread at random, with no clusters or precipitates. The higher concentrations may be far more than the crystal can dissolve.", "A charged defect comes with free carriers or with other defects that balance its charge, and their own scattering is left out, as is any heat that carriers conduct. For a shallow dopant, the free carriers can scatter more than the dopant does.", "The charge's pull on the ions is included only within the supercell. In 16 tests in r²SCAN, carrying it on to 11 Å by Coulomb's law typically raised the added resistivity by about 10% (from −4 to +21%), so it's probably a little low here, unless other charges screen that pull. The rates at the lowest frequencies typically rose by half, and at most nearly threefold, while some others fell. In 56 more tests it moved the lowest resonance by over 10% in about a tenth, and at most by a factor of two.", "Spin–orbit coupling is left out.", "In r²SCAN, the added resistivity at 1e20 per cm³ changes by 1.9% without the finest mesh of wavevectors, by relaxation times.", "The pure crystal's own force constants and scattering rates were calculated once beforehand, in 392 core-hours, which the runs below leave out.", "VASP prints its BRMIX warning once in a charged cell's first, rough run, since that starts from neutral atoms' density. That one is harmless."]}, "run_times": ["r²SCAN relaxation in VASP, 2 runs (73 to 257 atoms): 314 to 1,232 s each on 32 vCPUs (AMD EPYC).", "r²SCAN relaxation in VASP (73 atoms): 64 s on 16 vCPUs (AMD EPYC).", "r²SCAN force constants in VASP (73 atoms): 765 s on 16 vCPUs (AMD EPYC).", "the change in the force constants, and the supercell's stability, 4 runs: 2 to 3 s each on 4 vCPUs (AMD EPYC, Intel Xeon).", "r²SCAN force constants in VASP, 5 runs (257 atoms): 1,309 to 2,106 s each on 32 vCPUs (AMD EPYC, Intel Xeon).", "the T-matrix, and the Boltzmann equation in phono3py, 3 runs: 260 to 340 s each on 16 vCPUs (AMD EPYC, Intel Xeon).", "the scattering's phase shifts, for any resonances, 3 runs: 56 to 69 s each on 16 vCPUs (AMD EPYC, Intel Xeon).", "HSE06 relaxation in VASP (73 atoms): 308 s on 16 vCPUs (AMD EPYC).", "HSE06 force constants in VASP (73 atoms): 2,424 s on 16 vCPUs (Intel Xeon).", "PBEsol relaxation in VASP (73 atoms): 86 s on 16 vCPUs (Intel Xeon).", "PBEsol force constants in VASP (73 atoms): 432 s on 16 vCPUs (AMD EPYC)."]}